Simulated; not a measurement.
{"formula": "YCu2Zn2", "space_group": "I4/mmm", "property": "relaxed structure and formation energy", "method": {"name": "r²SCAN", "program": "dft", "known_error": "On alloys and other crystals with few anions or none in our tests, it missed measured formation enthalpies by 0.05 eV per atom and volumes by 1.5% on average. Its competing phases and elements may have used any of our builds. Put on one zero, their energies agreed within 0.13 meV per atom in nine of ten, but about one magnetic run in fifty ended in another state."}, "notes": ["The hull is built from a list of measured and predicted phases of these elements, in the same method. Most of those were relaxed by a learned potential and then loosely by DFT, which in a few left the potential's cell as it was.", "In our tests the cohesive energies of 22 transition metals missed by 0.4 eV per atom on average, and a compound carries its elements' errors in proportion.", "The states at the Fermi level are averaged over about 0.1 eV.", "A label such as Cu1 counts that element's sites, in the structure's order.", "The formation energy is relative to hcp Y (ferromagnetic in r²SCAN, unlike the real metal; the moments lower that metal by about 40 meV per Y atom), fcc Cu and hcp Zn.", "Our list of phases has no other structure of this formula, so none was compared."], "values": {"formation_energy_eV_per_atom": -0.262, "energy_above_hull_meV_per_atom": 65, "cohesive_energy_eV_per_atom": 3.23, "band_gap_eV": 0.0, "states_at_fermi_level_per_eV_per_atom": 0.5, "unenhanced_sommerfeld_coefficient_mJ_per_K2_per_mol_of_atoms": 1.18, "density_g_per_cm3": 6.92, "volume_Å3_per_atom": 16.63, "magnetic_order": "none", "dimensions_of_bonding": 3, "is_polar": false, "nearest_neighbours_Å": {"Cu–Zn": 2.42, "Y–Cu": 3.04}, "neighbours": {"Y": "8 Cu (4 at 3.04 and 4 at 3.31 Å) and 8 Zn (4 at 3.05 and 4 at 3.33 Å)", "Cu1": "4 Zn at 2.44 Å, 4 Cu at 2.79 Å and 4 Y at 3.31 Å [distorted cuboctahedron]", "Cu2": "5 Zn (1 at 2.42 and 4 at 2.47 Å), 1 Cu at 2.95 Å and 4 Y at 3.04 Å", "Zn1": "4 Cu at 2.47 Å, 4 Zn at 2.79 Å and 4 Y at 3.33 Å", "Zn2": "5 Cu (1 at 2.42 and 4 at 2.44 Å) and 4 Y at 3.05 Å"}, "shortest_distances_of_other_pairs_Å": {"Y–Y": 3.95}, "lowest_mixture_of_other_formulas": [{"formula": "YCu3Zn2", "space_group": "Cmmm", "share_of_atoms": 0.8, "formation_energy_eV_per_atom": -0.295, "structure_is_by_analogy": true}, {"formula": "YZn2", "space_group": "Imma", "share_of_atoms": 0.2, "formation_energy_eV_per_atom": -0.453, "structure_is_by_analogy": true}], "energy_above_that_mixture_meV_per_atom": 65}, "structure": {"cell": {"a": 3.951, "c": 21.315}, "sites": [["Y", "4e", 0, 0, 0.1255], ["Cu", "4d", 0, 0.5, 0.25], ["Cu", "4e", 0, 0, 0.4307], ["Zn", "4c", 0, 0.5, 0], ["Zn", "4e", 0, 0, 0.3172]], "relaxed_in": "r²SCAN", "before_relaxation": {"source": "a calculated one from the Alexandria database", "space_group": "I4/mmm", "cell": {"a": 4.03, "c": 21.208}, "sites": [["Y", "4e", 0, 0, 0.1266], ["Cu", "4d", 0, 0.5, 0.25], ["Cu", "4e", 0, 0, 0.431], ["Zn", "4c", 0, 0.5, 0], ["Zn", "4e", 0, 0, 0.3172]]}}, "notes_on_the_results": {"notes": ["DFT reaches this structure both by itself and after a learned potential has taken the relaxation's first steps. No distortion of lower symmetry was looked for, except any that an order of spins or orbitals brings, so the crystal may be unstable against one.", "No lower state came from starting with parallel or opposed spins."]}, "run_times": {"relaxation_and_ground_state": ["The learned potential PET-MAD, first guess at the structure, which DFT may not use (10 atoms): 14 s on 4 vCPUs (Intel Xeon).", "r²SCAN single point, 10 runs: from 11 s (10 atoms, 200 k-points, light settings) to 73 s (20 atoms, 100 k-points, spin-polarised, light settings) on 4 vCPUs (Intel Xeon), summing to 4.6 min.", "r²SCAN single point, 3 runs (20 atoms, 100 k-points, spin-polarised, light settings): 20 to 29 s each on 16 vCPUs (Intel Xeon), summing to 76 s.", "r²SCAN relaxation, 3 runs (10 atoms): from 9 s (256 k-points, 5 steps) to 18 s (675 k-points, 5 steps) on 16 vCPUs (Intel Xeon), summing to 38 s.", "r²SCAN relaxation (10 atoms, 100 k-points, 5 steps): 18 s on 4 vCPUs (Intel Xeon).", "r²SCAN single point with band energies (10 atoms, 256 k-points, bands at 157 k-points): 26 s on 16 vCPUs (Intel Xeon).", "Together these used 58 vCPU-minutes."]}}